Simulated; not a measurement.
{"formula": "BaMgZn", "space_group": "P-62m", "property": "magnetic ground state among collinear orders", "method": {"name": "r²SCAN", "program": "dft", "known_error": "On metals with no moment on V to Ni or in an f shell in our tests, it told rightly whether a magnet has a net moment or is an antiferromagnet in 4 of 7, gave moments to 7 of 18 that have no magnetic order, and made weak magnets' moments several times too large. Its competing phases and elements may have used any of our builds. Put on one zero, their energies agreed within 0.13 meV per atom in nine of ten, but about one magnetic run in fifty ended in another state."}, "notes": ["The moments are spins alone, and a site's is that within a sphere whose radius is about 0.4 of its atom's shortest bond.", "A label such as Zn2 counts that element's sites, in the structure's order."], "caution": "Some of these results are doubtful; see the notes after them.", "structure": {"cell": {"a": 8.365, "c": 4.6}, "sites": [["Ba", "3f", 0.4197, 0, 0], ["Mg", "3g", 0.7801, 0, 0.5], ["Zn", "1a", 0, 0, 0], ["Zn", "2d", "1/3", "2/3", 0.5]], "relaxed_in": "r²SCAN", "starting_structure": "a calculated one from the Alexandria database"}, "values": {"magnetic_order": "antiferromagnetic", "kind_of_order_is_decided_in_this_method": true, "net_moment_μB_per_formula_unit": 0.0, "site_moments_μB": {"Zn2": [0.1, -0.1]}, "list_of_orders": [{"order": "the ground state's order", "energy_meV_per_magnetic_atom": -12.7}, {"order": "no moments", "energy_meV_per_magnetic_atom": 0}]}, "ground_state": {"method": "r²SCAN", "program": "dft", "energy_above_hull_meV_per_atom": 42}, "notes_on_the_results": {"notes": ["By their coarse meshes of k-points, the list's energies can be several meV off.", "Another structure of this formula, one from Alexandria in space group C2/m, lies 11 meV per atom below the crystal.", "Spins are parallel out to 4.60 Å, and opposed in all of the Zn2–Zn2 pairs at 4.83 Å and in all at 6.67 Å. The spins form alternating (100) layers, 2.4 to 4.8 Å apart. Only some starts reach its moments, and DFT often gives such a metal moments that the real one lacks, so this one's may not be real.", "This is the lowest state found from seven collinear starts. The list's distances and energies, per magnetic atom, are from rougher runs with fewer k-points, on the structure relaxed from parallel spins. With the full k-points, and relaxed only where that promised a gain, this state lies 14.5 meV per magnetic atom below the state without moments. Relaxing this order promised next to no gain, so its structure is the one to which the parallel start relaxed. The atoms that count as magnetic here are 2/3 of the Zn."]}}